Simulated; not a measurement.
{"formula": "MnSnSe3", "space_group": "P2_1/m", "property": "orbital make-up of the electronic states", "method": {"name": "r²SCAN+rVV10, with Löwdin's projections of the states", "program": "our DFT code", "known_error": "In our tests on 61 crystals, our DFT code and VASP agreed within 0.05 eV on a centre and 1 point on a share nine times in ten, but another choice of orbitals often changes a share by 10 to 60% of itself, and typically moves a centre by 0.1 eV, or by 0.3 for an early metal's d and 0.7 for a metal's p."}, "notes": ["Our DFT code projects the states on free atoms' orbitals, made orthogonal by Löwdin's method, and our own script averages over energy, so counts and shares are approximate.", "A shell's centre is the mean energy of the middle 80% of its filled states, over all its element's atoms, and its marks are the means around their 10% and 90% points. Its count includes its share of the bonds, so a formally empty shell has one too.", "Energies are from the Fermi level, and states are counted down to −12 eV, or −17 for Sn 5s, Sn 5p and Se 4p. A shell may have gaps between its marks, so its centre is a mean and needn't be a level. Weight in a distant band can pull a mark far out, and the centre too.", "Densities of states are of both spins, and are converged to about 5%, except beside narrow peaks and in dips. Those at the Fermi level are averaged over about 0.1 eV, so beside a steep edge they take in its tail.", "The rest of the states lies in shells that aren't named, such as most elements' outer s, or in no orbital, as between the atoms. Most metals' empty p shells aren't projected on, so their neighbours' counts and shares take in part of that weight.", "These states are calculated without spin–orbit coupling, which would split Se 4p and Sn 5p.", "The remaining notes are on the crystal's structure and ground state.", "Without a U, r²SCAN+rVV10 can turn an insulating sulfide or selenide with moments into a metal, as r²SCAN did GaV₄S₈ in our tests, though most such metals had no gap in HSE06 either.", "r²SCAN+rVV10 can give a metal moments that are too large, or that the real one lacks, and can choose the wrong order."], "values": {"filled_shells": {"Mn 3d": {"electrons_per_atom": 5.3, "centre_eV": -3.31, "lower_mark_eV": -4.4, "upper_mark_eV": -1.5}, "Sn 5s": {"electrons_per_atom": 1.4, "centre_eV": -7.39, "lower_mark_eV": -12.8, "upper_mark_eV": -2.0}, "Sn 5p": {"electrons_per_atom": 2.0, "centre_eV": null, "lower_mark_eV": null, "upper_mark_eV": -1.7}, "Se 4p": {"electrons_per_atom": 4.6, "centre_eV": -2.96, "lower_mark_eV": -5.7, "upper_mark_eV": -0.9}}, "states_at_the_fermi_level_per_eV_per_atom": 0.35, "mean_states_per_eV_per_atom_in_ranges_from_the_fermi_level": {"−1.5 to 0 eV": 0.44, "−0.3 to 0 eV": 0.43, "0 to 0.3 eV": 0.23, "0 to 1.5 eV": 0.26}, "shares_at_the_fermi_level_percent": {"Se 4p": 64, "Mn 3d": 18, "Sn 5s": 9, "Sn 5p": 4, "the rest": 5}, "states_at_the_fermi_level_per_eV_per_atom_of_its_element": {"Mn 3d": 0.31, "Sn 5s": 0.16, "Sn 5p": 0.077, "Se 4p": 0.37}}, "structure": {"cell": {"a": 6.655, "b": 3.821, "c": 9.356, "beta": 90.6}, "sites": [["Mn", "2e", 0.0782, 0.25, 0.3199], ["Sn", "2e", 0.4214, 0.25, 0.698], ["Se", "2e", 0.075, 0.25, 0.8261], ["Se", "2e", 0.3899, 0.25, 0.1585], ["Se", "2e", 0.7633, 0.25, 0.5048]], "relaxed_in": "r²SCAN+rVV10", "starting_structure": "a calculated one from the Alexandria database"}, "ground_state": {"method": "r²SCAN+rVV10", "program": "our DFT code", "energy_above_hull_meV_per_atom": 52, "magnetic_order": "antiferromagnetic"}, "notes_on_the_results": {"notes": ["Part of Sn 5p lies far down, among the s bands, which pull its lower mark down to −13.5 eV, and can pull its centre too, which comes out at −5.56 eV, so neither is given as a value.", "Within 1.5 eV of the Fermi level the density of states, per eV and atom and averaged over about 0.1 eV, is highest (0.58) at the lower end of that range. Within 1.5 eV of the Fermi level it is lowest (0.096) at +1.30 eV."]}, "run_times": {"this_property": ["Our DFT code, r²SCAN+rVV10 single point with density of states (20 atoms, 144 k-points, 612-point k-mesh for the density of states, spin-polarised): 2.6 min on 16 vCPUs (AMD EPYC)."]}}